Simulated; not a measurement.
{"formula": "BaYAuTe2S", "space_group": "Cmcm", "property": "Bader charges", "method": {"name": "r²SCAN+rVV10, with Bader's analysis of the density", "program": "our DFT code", "known_error": "In our tests on over 100 crystals, our DFT code's and VASP's mean charges of an element differed by 0.01 e in the median, and by about 0.3 e at most, in perchlorates, where our DFT code's match a calculation with all the electrons."}, "notes": ["A Bader charge is not an oxidation state: in a salt it's usually smaller, and in an alloy it also counts how the atoms share the space.", "Our own script averages the atoms' charges, and gives any maximum of the density on a bond between two like atoms of a non-metal or metalloid to those atoms.", "The values leave out spin–orbit coupling.", "The remaining notes are on the crystal's structure and ground state.", "Without spin–orbit coupling, a narrow gap in r²SCAN+rVV10 of a compound of Sb, Te, Hg or Tl can be too wide as well as too narrow."], "values": {"mean_charges_e": {"Ba": 1.42, "Y": 1.92, "Au": -0.25, "Te": -1.0, "S": -1.08}, "mean_basin_volumes_Å3": {"Ba": 26.8, "Y": 15.7, "Au": 24.4, "Te": 39.4, "S": 26.0}}, "structure": {"cell": {"a": 4.35, "b": 14.744, "c": 10.708}, "sites": [["Ba", "4c", 0, 0.2715, 0.25], ["Y", "4a", 0, 0, 0], ["Au", "4c", 0, 0.5232, 0.25], ["Te", "8f", 0, 0.3561, 0.5544], ["S", "4c", 0, 0.9311, 0.25]], "relaxed_in": "r²SCAN+rVV10", "starting_structure": "a calculated one from the Open Quantum Materials Database"}, "ground_state": {"method": "r²SCAN+rVV10", "program": "our DFT code", "energy_above_hull_meV_per_atom": 73, "magnetic_order": "none"}, "run_times": {"this_property": ["Our DFT code, r²SCAN+rVV10 single point with Bader charges (12 atoms, 120 k-points): 37 s on 4 vCPUs (AMD EPYC)."]}}